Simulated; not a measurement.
{"formula": "WMn3Pd12", "space_group": "P4/mmm", "property": "orbital make-up of the electronic states", "method": {"name": "r²SCAN, with Löwdin's projections of the states", "program": "our DFT code", "known_error": "In our tests on 61 crystals, our DFT code and VASP agreed within 0.05 eV on a centre and 1 point on a share nine times in ten, but another choice of orbitals often changes a share by 10 to 60% of itself, and typically moves a centre by 0.1 eV, or by 0.3 for an early metal's d and 0.7 for a metal's p."}, "notes": ["Our DFT code projects the states on free atoms' orbitals, made orthogonal by Löwdin's method, and our own script averages over energy, so counts and shares are approximate.", "A shell's centre is the mean energy of the middle 80% of its filled states, over all its element's atoms, and its marks are the means around their 10% and 90% points. Its count includes its share of the bonds, so a formally empty shell has one too.", "Energies are from the Fermi level, and states are counted down to −12 eV, or −17 for W 5d. A shell may have gaps between its marks, so its centre is a mean and needn't be a level. Weight in a distant band can pull a mark far out, and the centre too.", "Densities of states are of both spins, and are converged to about 5%, except beside narrow peaks and in dips. Those at the Fermi level are averaged over about 0.1 eV, so beside a steep edge they take in its tail.", "The rest of the states lies in shells that aren't named, such as most elements' outer s, or in no orbital, as between the atoms. Most metals' empty p shells aren't projected on, so their neighbours' counts and shares take in part of that weight.", "These states are calculated without spin–orbit coupling, which would split W 5d.", "The remaining notes are on the crystal's structure and ground state.", "r²SCAN can give a metal moments that are too large, or that the real one lacks, and can choose the wrong order."], "caution": "The crystal's structure or ground state is in some doubt; see the notes after the results.", "values": {"filled_shells": {"W 5d": {"electrons_per_atom": 4.7, "centre_eV": -3.56, "lower_mark_eV": -5.8, "upper_mark_eV": -0.6}, "Mn 3d": {"electrons_per_atom": 5.4, "centre_eV": -2.92, "lower_mark_eV": -4.6, "upper_mark_eV": -1.1}, "Pd 4d": {"electrons_per_atom": 9.3, "centre_eV": -2.94, "lower_mark_eV": -5.0, "upper_mark_eV": -0.9}}, "states_at_the_fermi_level_per_eV_per_atom": 0.53, "mean_states_per_eV_per_atom_in_ranges_from_the_fermi_level": {"−1.5 to 0 eV": 1.18, "−0.3 to 0 eV": 0.71, "0 to 0.3 eV": 0.45, "0 to 1.5 eV": 0.48}, "shares_at_the_fermi_level_percent": {"Pd 4d": 65, "W 5d": 12, "Mn 3d": 6, "the rest": 17}, "states_at_the_fermi_level_per_eV_per_atom_of_its_element": {"W 5d": 0.98, "Mn 3d": 0.17, "Pd 4d": 0.46}}, "structure": {"cell": {"a": 3.899, "c": 15.645}, "sites": [["W", "1a", 0, 0, 0], ["Mn", "1b", 0, 0, 0.5], ["Mn", "2g", 0, 0, 0.2542], ["Pd", "1c", 0.5, 0.5, 0], ["Pd", "1d", 0.5, 0.5, 0.5], ["Pd", "2h", 0.5, 0.5, 0.2479], ["Pd", "4i", 0, 0.5, 0.1204], ["Pd", "4i", 0, 0.5, 0.3751]], "relaxed_in": "r²SCAN", "starting_structure": "a calculated one from the Alexandria database"}, "ground_state": {"method": "r²SCAN", "program": "our DFT code", "energy_above_hull_meV_per_atom": 13, "magnetic_order": "ferromagnetic", "kind_of_order_is_decided_in_this_method": false}, "notes_on_the_results": {"notes": ["Within 1.5 eV of the Fermi level the density of states, per eV and atom and averaged over about 0.1 eV, is highest (1.54) at the lower end of that range. Within 1.5 eV of the Fermi level it is lowest (0.38) at the upper end of that range.", "The remaining notes are on the crystal's structure and ground state.", "The magnetic order is undecided, since the lowest states are too close to rank with confidence."]}, "run_times": {"this_property": ["Our DFT code, r²SCAN single point with density of states (16 atoms, 243 k-points, 1,445-point k-mesh for the density of states, spin-polarised): 2.4 min on 16 vCPUs (Intel Xeon)."]}}